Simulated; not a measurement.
{"title": "Co-reactant's ligand exchange, on hydroxylated monoclinic ZrO₂(001), with 7.5 bridging OH per nm²: first HfCl₄ binds at O–H and loses Cl as HCl; and in this step H₂O replaces the grafted group's Cl with OH, releasing HCl", "sort": "co-reactant's ligand exchange", "process": "Steps of this sort occur in a co-reactant's half-cycle of atomic layer deposition. These molecules and this surface are one of many combinations that were calculated for comparison, and need not be a working process.", "equation": "O–HfCl₃* + H₂O → O–HfCl₂(OH)* + HCl", "notation": "A star marks what is bound to the surface. The atoms before a grafted atom count the surface's hydrogens that its ligands have taken, and it may be bonded to more.", "surface": "hydroxylated monoclinic ZrO₂(001), with 7.5 bridging OH per nm², carrying the product of O–H* + HfCl₄ → O–HfCl₃* + HCl. Its Hf atom is bonded to two O and one OH of the face's own", "molecules": ["HfCl₄, hafnium tetrachloride", "H₂O, water", "HCl, hydrogen chloride"], "series": [{"series": "on several surfaces: first HfCl₄ binds at X–H and loses Cl as HCl; and in this step H₂O replaces the grafted group's Cl with OH, releasing HCl", "what_changes": "the surface", "here": "hydroxylated monoclinic ZrO₂(001), with 7.5 bridging OH per nm²"}, {"series": "on hydroxylated monoclinic ZrO₂(001), with 7.5 bridging OH per nm²: first MCl₄ binds at O–H and loses Cl as HCl; and in this step H₂O replaces the grafted group's Cl with OH, releasing HCl", "what_changes": "the central atom M", "here": "Hf"}, {"series": "on hydroxylated monoclinic ZrO₂(001), with 7.5 bridging OH per nm²: first HfL₄ binds at O–H and loses L as HL; and in this step H₂O replaces the grafted group's L with OH, releasing HL", "what_changes": "the ligand L", "here": "Cl"}], "method": {"slab": "The slab was cut from the bulk crystal, with 4 trilayers, of which the lowest is held. Water was split on it, at places that were sought with the learned potential PET-MAD and ranked in r²SCAN+rVV10. Its back has the same ending, which is held too. The cell has r²SCAN+rVV10's own lattice constants. For this record DFT relaxed all but the 36 held atoms of the slab's 123 (HfZr₃₂H₁₅O₇₂Cl₃), in a periodic cell of 10.26 by 10.46 Å at 90° (1.07 nm²) that is 30 Å high.", "dft": "Plane-wave PAW DFT in our DFT code, with a cutoff of 540 eV (around which the plane waves fade out), the Γ point alone, Gaussian smearing of 0.01 eV and a dipole correction. Each gas is one molecule in a box, at the same cutoff. Structures were converged on r²SCAN+rVV10's own forces, to 0.03 eV/Å unless a doubt says otherwise, by our optimiser, in which a learned potential only chooses the next point. Each energy is then a single point with a search for lower electronic states, magnetic ones included. The values in HSE06-D3(BJ), rev-vdW-DF2, RPBE and ωB97M-V are such single points on r²SCAN+rVV10's structures, and not those methods' own minima or saddles. RPBE has no dispersion term, so can put a state that dispersion binds, as it does a large adsorbed molecule, far too high.", "search": "Paths were searched with the potential PET-MAD (PET-MAD-S 1.6, learned from r²SCAN without spin), with D3(BJ) added. From 11 choices of reacting atoms it relaxed 241 poses with the bonds half made, tried to climb from 42 of them to saddles, and drove the bonds from 20 other starts, and found 10 paths, repeats included. The choices were of these sorts: at the grafted Hf, with the molecule's hydrogen going straight to the Cl; at the grafted Hf, with the molecule's proton passed on by an OH bonded to two Zr; at the grafted Hf, with the molecule's proton passed on by an OH bonded to one Hf and two Zr. A second learned potential made 171 further searches for saddles and relaxed 200 poses of the adsorbed gas. 5 of the lowest paths were then tried in DFT. The record gives one that runs downhill from the gas if there is one, and otherwise the lowest, preferring those without side reactions. Each saddle has a negative curvature in DFT, and was followed down on both sides. A lower path, or another reaction altogether, may exist. Any barrier between the gas and the path's start wasn't searched for in DFT.", "zero_point_terms": "They are harmonic, from the vibrations of 18 atoms at and around the reacting bonds, with all the others held. Each is for r²SCAN+rVV10's own states, and needn't suit a method whose value is between others.", "warnings": "The optimiser's points go through the program's interface for dynamics, which can warn of a trajectory's energy whenever the search jumps to an unrelated structure. A real change of electronic state at a given structure shows against its single point, and is then listed as a doubt."}, "known_errors": ["This sort of step missed our check against measurements. Against 4 measured apparent activation energies, of silanes with silica's OH and of water with Al–CH₃, with zero-point terms added, r²SCAN+rVV10 was off by 0.27 eV on average (31% of their mean size), and too low in 2. On the same structures the error was 0.26 eV (30%) in HSE06-D3(BJ), 0.28 eV (33%) in rev-vdW-DF2, 0.48 eV (56%) in RPBE. Of 5 differences over 0.3 eV between those cases, r²SCAN+rVV10 had the right sign in 3, and was off by 0.45 eV (55%) on average. One reference was measured in supercritical CO₂, and one is our slope through two measured rates. No barrier of a metal precursor, or on a nitride, was checked. As a rough test of energies, one molecule's ligand exchanges in r²SCAN+rVV10 released this share of a whole cycle's measured heat, which includes the film's condensation: 72% for Al₂O₃.", "In 97 random steps of this kind, searched with one potential, a second search with twice the tries found a path more than 0.1 eV lower, or one with no barrier, in 16, where barriers averaged 0.9 eV. Three slower ones hadn't ended, and neither search can find a mechanism that wasn't among its routes.", "On our structures, mostly of non-metals, VASP's single points repeated 133 of r²SCAN+rVV10's barriers to 0.008 eV on average (1% of their mean size), and 159 reaction energies to 0.012 eV (1%). A finer k-mesh moved such values by under 0.01 eV on average (under 1%), and by 0.17 eV at most.", "Energies are electronic ones, extrapolated to no smearing, with no zero-point, thermal or entropy terms and no spin–orbit coupling. They hold for this slab and coverage, and the slab's size wasn't varied for this case."], "doubts": ["Some of these results are doubtful; see the notes after them."], "reacting_bonds": {"site_and_mechanism": "at the grafted Hf, with the molecule's proton passed on by an OH bonded to two Zr", "bonds_to_form": ["Hf120–O124", "H125–O115", "H119–Cl123"], "bonds_to_break": ["O124–H125", "O115–H119"], "bonds_free_to_break_or_stay": ["Hf120–Cl123"]}, "outcome": "Three saddles were found on the path. The path's largest rise is from the adsorbed complex to the products apart.", "values": [{"quantity": "barrier", "definition": "The energy of saddle 1 less that of the adsorbed complex. It's the path's largest rise from a minimum to a later saddle. The path itself starts 0.89 eV above the latter, and no barrier between those two was calculated.", "eV": {"r²SCAN+rVV10": 0.97, "HSE06-D3(BJ)": 1.04, "rev-vdW-DF2": 0.97, "RPBE": 1.31, "ωB97M-V": 1.07}, "agreement": "The slab's 4 methods with dispersion span 0.10 eV, or 10% of r²SCAN+rVV10's value.", "zero_point_term_to_add_eV": {"r²SCAN+rVV10": -0.08}}, {"quantity": "saddle's energy from the gas", "definition": "The energy of saddle 1 less that of the reactants apart. It's negative where the saddle lies below the gas's level.", "eV": {"r²SCAN+rVV10": -0.3, "HSE06-D3(BJ)": -0.13, "rev-vdW-DF2": -0.13, "RPBE": 0.82, "ωB97M-V": -0.19}, "agreement": "The slab's 4 methods with dispersion agree on the sign, and span 0.17 eV, or 57% of r²SCAN+rVV10's value. RPBE, without dispersion, has the opposite sign to r²SCAN+rVV10.", "zero_point_term_to_add_eV": {"r²SCAN+rVV10": 0.05}}, {"quantity": "reverse barrier", "definition": "The energy of saddle 1 less that of intermediate 2. It's the largest such rise on the way back from the path's end.", "eV": {"r²SCAN+rVV10": 0.81, "HSE06-D3(BJ)": 0.89, "rev-vdW-DF2": 0.83, "RPBE": 1.21, "ωB97M-V": 0.89}, "agreement": "The slab's 4 methods with dispersion span 0.08 eV, or 10% of r²SCAN+rVV10's value.", "zero_point_term_to_add_eV": {"r²SCAN+rVV10": -0.07}}, {"quantity": "largest rise", "definition": "Each method's own largest rise from one state to a later one, between the reactants and the products, among the states that it calculated. In r²SCAN+rVV10 it's from the adsorbed complex to the products apart.", "eV": {"r²SCAN+rVV10": 1.24, "HSE06-D3(BJ)": 1.24, "rev-vdW-DF2": 1.08, "RPBE": 1.31, "ωB97M-V": 1.2}, "agreement": "The slab's 4 methods with dispersion span 0.16 eV, or 13% of r²SCAN+rVV10's value.", "zero_point_term_to_add_eV": {"r²SCAN+rVV10": -0.2}}, {"quantity": "adsorption energy", "definition": "The energy of the adsorbed complex less that of the reactants apart. It's negative where the gas binds, before it reacts. Only places near the reacting sites were searched.", "eV": {"r²SCAN+rVV10": -1.28, "HSE06-D3(BJ)": -1.17, "rev-vdW-DF2": -1.11, "RPBE": -0.49, "ωB97M-V": -1.27}, "agreement": "The slab's 4 methods with dispersion agree on the sign, and span 0.17 eV, or 13% of r²SCAN+rVV10's value. RPBE, without dispersion, has the same sign as r²SCAN+rVV10.", "zero_point_term_to_add_eV": {"r²SCAN+rVV10": 0.13}}, {"quantity": "reaction energy", "definition": "The energy of the products apart less that of the reactants apart. It's negative where the step releases energy. The surface after was relaxed from this path's end, and may not be in its lowest form.", "eV": {"r²SCAN+rVV10": -0.04, "HSE06-D3(BJ)": 0.07, "rev-vdW-DF2": -0.03, "RPBE": 0.03, "ωB97M-V": -0.06}, "agreement": "The slab's 4 methods with dispersion disagree on the sign, and span 0.13 eV.", "zero_point_term_to_add_eV": {"r²SCAN+rVV10": -0.07}}, {"quantity": "reaction energy before anything leaves", "definition": "The energy of the path's end less that of the reactants apart.", "eV": {"r²SCAN+rVV10": -0.64, "HSE06-D3(BJ)": -0.53, "rev-vdW-DF2": -0.54, "RPBE": -0.01, "ωB97M-V": -0.55}, "agreement": "The slab's 4 methods with dispersion agree on the sign, and span 0.11 eV, or 17% of r²SCAN+rVV10's value.", "zero_point_term_to_add_eV": {"r²SCAN+rVV10": -0.03}}, {"quantity": "desorption energy of what leaves", "definition": "The energy of the products apart less that of the path's end. It includes the surface's relaxation afterwards, and no barrier to it was searched for.", "eV": {"r²SCAN+rVV10": 0.6, "HSE06-D3(BJ)": 0.6, "rev-vdW-DF2": 0.51, "RPBE": 0.04, "ωB97M-V": 0.48}, "agreement": "The slab's 4 methods with dispersion agree on the sign, and span 0.12 eV, or 20% of r²SCAN+rVV10's value. RPBE, without dispersion, has the same sign as r²SCAN+rVV10.", "zero_point_term_to_add_eV": {"r²SCAN+rVV10": -0.04}}], "rate_constants": {"about": "log₁₀ of rates in s⁻¹ over one saddle at one site, by harmonic transition-state theory. Each takes its method's energies, and r²SCAN+rVV10's quantum vibrations of the atoms that the zero-point terms cover, with those under 50 cm⁻¹ raised to that. The spread is that of the methods with dispersion. It isn't the whole error, since tunnelling, other paths, anharmonic motion and the other atoms' entropy are left out. None is given where a barrier is too low for the theory, or from a molecule that the method binds by under 3kT. They haven't been checked against measurements, and aren't rates of growth or etching.", "tables": [{"of": "From the gas over saddle 1. It's for a free site and an ideal gas at 1 Torr, and holds while adsorbed molecules mostly desorb again. None is given where they would mostly fill the site. The products lie above this saddle, so the whole step can be far slower.", "rates": [{"celsius": 200, "log10_per_second": {"r²SCAN+rVV10": null, "HSE06-D3(BJ)": null, "rev-vdW-DF2": 2.0, "RPBE": -8.2, "ωB97M-V": null}}, {"celsius": 300, "log10_per_second": {"r²SCAN+rVV10": 3.2, "HSE06-D3(BJ)": 1.7, "rev-vdW-DF2": 1.7, "RPBE": -6.7, "ωB97M-V": 2.2}, "spread_in_decades": 1.5}, {"celsius": 400, "log10_per_second": {"r²SCAN+rVV10": 2.8, "HSE06-D3(BJ)": 1.5, "rev-vdW-DF2": 1.6, "RPBE": -5.6, "ωB97M-V": 2.0}, "spread_in_decades": 1.3}]}, {"of": "From the adsorbed complex over saddle 1. The molecule can desorb instead, so this doesn't rank gases by how readily they react. The products lie above this saddle, so the whole step can be far slower.", "rates": [{"celsius": 100, "log10_per_second": {"r²SCAN+rVV10": -0.1, "HSE06-D3(BJ)": -1.1, "rev-vdW-DF2": -0.1, "RPBE": -4.7, "ωB97M-V": -1.5}, "spread_in_decades": 1.4}, {"celsius": 200, "log10_per_second": {"r²SCAN+rVV10": 2.4, "HSE06-D3(BJ)": 1.6, "rev-vdW-DF2": 2.4, "RPBE": -1.2, "ωB97M-V": 1.3}, "spread_in_decades": 1.1}, {"celsius": 300, "log10_per_second": {"r²SCAN+rVV10": 4.0, "HSE06-D3(BJ)": 3.4, "rev-vdW-DF2": 4.0, "RPBE": 1.0, "ωB97M-V": 3.1}, "spread_in_decades": 0.9}, {"celsius": 400, "log10_per_second": {"r²SCAN+rVV10": 5.1, "HSE06-D3(BJ)": 4.6, "rev-vdW-DF2": 5.1, "RPBE": 2.6, "ωB97M-V": 4.4}, "spread_in_decades": 0.7}]}, {"of": "Backwards from intermediate 2 over saddle 1. The molecule can desorb instead, so this doesn't rank gases by how readily they react.", "rates": [{"celsius": 100, "log10_per_second": {"r²SCAN+rVV10": 2.2, "HSE06-D3(BJ)": 1.1, "rev-vdW-DF2": 2.0, "RPBE": -3.2, "ωB97M-V": 1.1}, "spread_in_decades": 1.1}, {"celsius": 200, "log10_per_second": {"r²SCAN+rVV10": 4.3, "HSE06-D3(BJ)": 3.4, "rev-vdW-DF2": 4.1, "RPBE": 0.0, "ωB97M-V": 3.4}, "spread_in_decades": 0.9}, {"celsius": 300, "log10_per_second": {"r²SCAN+rVV10": 5.6, "HSE06-D3(BJ)": 4.9, "rev-vdW-DF2": 5.5, "RPBE": 2.1, "ωB97M-V": 4.9}, "spread_in_decades": 0.7}, {"celsius": 400, "log10_per_second": {"r²SCAN+rVV10": 6.6, "HSE06-D3(BJ)": 5.9, "rev-vdW-DF2": 6.4, "RPBE": 3.6, "ωB97M-V": 6.0}, "spread_in_decades": 0.7}]}]}, "notes": ["A separate search over sites and conformers found no product of this equation alone that lies more than 0.05 eV below this path's."], "states": {"about": "All of these are r²SCAN+rVV10's, unless a key names another method. An atom's number is its place in the cell, and a bonded neighbour is any atom within about 1.3 times the sum of the covalent radii, which at a saddle can be a mere contact. Energies count from the surface before the step, with any arriving gas far away. An imaginary wavenumber is from DFT's curvature along a direction that the optimiser's model gave, so its size is a lower limit. Stiff vibrations are the harmonic ones above 1300 cm⁻¹, of the atoms around the reacting bonds alone. A slab's gap and edges are those of the whole thin slab at its k-points, surface states and underside included, so they aren't the material's own. Where a molecule has no bound empty level, its LUMO is a state of its box. The dipole is the whole cell's, and is positive where its positive end is on top.", "in_order": [{"state": "the surface before the step", "is": "a minimum", "lengths_Å": {"H119–Cl123": 2.69, "O115–H119": 0.96, "Hf120–Cl123": 2.41}, "stiff_vibrations_per_cm": [3295, 3769, 3780], "bonded_neighbours_Å": {"O115": "H119 0.96, Zr99 2.14, Zr96 2.19", "H119": "O115 0.96", "Hf120": "O103 2.09, O105 2.11, O113 2.14, Cl122 2.39, Cl123 2.41, Cl121 2.43", "Cl123": "Hf120 2.41"}, "bader_charges_e": {"O115": -1.29, "H119": 0.61, "Hf120": 2.6, "Cl123": -0.69}, "gap_eV": {"r²SCAN+rVV10": 4.16, "HSE06-D3(BJ)": 5.14}, "band_edges_from_the_vacuum_eV": {"r²SCAN+rVV10": {"highest_filled": -7.97, "lowest_empty": -3.82}, "HSE06-D3(BJ)": {"highest_filled": -8.62, "lowest_empty": -3.47}}, "dipole_e_Å": -0.68}, {"state": "the arriving gas", "is": "a molecule of H₂O", "lengths_Å": {"O124–H125": 0.96}, "stiff_vibrations_per_cm": [1642, 3811, 3913], "bonded_neighbours_Å": {"O124": "H125 0.96, H126 0.96", "H125": "O124 0.96"}, "bader_charges_e": {"O124": -1.13, "H125": 0.57}, "homo_lumo_gap_eV": {"r²SCAN+rVV10": 7.22, "HSE06-D3(BJ)": 7.97}}, {"state": "the adsorbed complex", "is": "a minimum off the path, the lowest that was found with the gas whole, which may lie at another site", "energy_eV": -1.28, "lengths_Å": {"O124–H125": 0.98, "O124–Zr97": 2.35, "H125–Cl122": 2.15}, "stiff_vibrations_per_cm": [1549, 3427, 3503, 3659, 3748, 3752], "bonded_neighbours_Å": {"Zr97": "O92 2.01, O105 2.06, O86 2.10, O102 2.14, O81 2.25, O113 2.28, O124 2.35", "Cl122": "Hf120 2.45", "O124": "H126 0.98, H125 0.98, Zr97 2.35", "H125": "O124 0.98"}, "bader_charges_e": {"Zr97": 2.69, "Cl122": -0.7, "O124": -1.26, "H125": 0.63, "sum over the atoms from the gas": 0.0}, "gap_eV": {"r²SCAN+rVV10": 4.25, "HSE06-D3(BJ)": 5.27}, "dipole_e_Å": -0.53, "other_bonds_since_the_reactants": "Zr97–O124 formed"}, {"state": "the path's start", "is": "a minimum", "energy_eV": -0.39, "lengths_Å": {"Hf120–O124": 2.25, "H125–O115": 1.74, "H119–Cl123": 2.36, "O124–H125": 0.99, "O115–H119": 0.97, "Hf120–Cl123": 2.65}, "other_bonds_since_the_reactants": "Zr93–Cl121, Zr94–Cl123 and O107–H110 formed, and Zr99–Cl121 and O102–H110 parted"}, {"state": "saddle 1", "is": "a saddle", "energy_eV": -0.3, "lengths_Å": {"Hf120–O124": 2.18, "H125–O115": 1.24, "H119–Cl123": 2.32, "O124–H125": 1.16, "O115–H119": 0.98, "Hf120–Cl123": 2.67}, "angles_deg": {"H125–O124–Hf120": 126, "Cl123–Hf120–O124": 76, "O124–H125–O115": 151, "H119–O115–H125": 96, "O115–H119–Cl123": 136, "Hf120–Cl123–H119": 95}, "imaginary_wavenumber_per_cm": 493, "stiff_vibrations_per_cm": [1556, 1631, 3138, 3542, 3765, 3767], "bonded_neighbours_Å": {"O115": "H119 0.98, H125 1.24, Zr99 2.30, Zr96 2.31", "H119": "O115 0.98", "Hf120": "O105 2.04, O103 2.13, O124 2.18, O113 2.18, Cl122 2.37, Cl121 2.61, Cl123 2.67", "Cl123": "Hf120 2.67, Zr94 2.98", "O124": "H126 0.96, H125 1.16, Hf120 2.18, Zr99 2.48", "H125": "O124 1.16, O115 1.24, Zr99 2.36"}, "bader_charges_e": {"O115": -1.29, "H119": 0.61, "Hf120": 2.63, "Cl123": -0.71, "O124": -1.28, "H125": 0.65}, "gap_eV": {"r²SCAN+rVV10": 3.98, "HSE06-D3(BJ)": 4.95}, "dipole_e_Å": -0.6, "other_bonds_since_the_reactants": "Zr93–Cl121, Zr94–Cl123, Zr99–O124 and O107–H110 formed, and Zr99–Cl121 and O102–H110 parted"}, {"state": "intermediate 1", "is": "a minimum", "energy_eV": -0.71, "lengths_Å": {"Hf120–O124": 2.1, "H125–O115": 0.97, "H119–Cl123": 1.96, "O124–H125": 2.63, "O115–H119": 1.01, "Hf120–Cl123": 2.61}, "other_bonds_since_the_reactants": "Zr99–O124 and O107–H110 formed, and Zr99–Cl121 and O102–H110 parted"}, {"state": "saddle 2", "is": "a saddle", "energy_eV": -0.67, "lengths_Å": {"Hf120–O124": 2.08, "H125–O115": 0.97, "H119–Cl123": 1.87, "O124–H125": 2.51, "O115–H119": 1.03, "Hf120–Cl123": 3.1}, "angles_deg": {"H125–O124–Hf120": 127, "Cl123–Hf120–O124": 81, "O124–H125–O115": 86, "H119–O115–H125": 106, "O115–H119–Cl123": 169, "Hf120–Cl123–H119": 86}, "imaginary_wavenumber_per_cm": 54, "stiff_vibrations_per_cm": [1611, 2583, 3091, 3769, 3775, 3782], "bonded_neighbours_Å": {"O115": "H125 0.97, H119 1.03, Zr96 2.37, Zr99 2.38", "H119": "O115 1.03", "Hf120": "O105 2.02, O124 2.08, O103 2.17, O113 2.20, Cl122 2.38, Cl121 2.53, Cl123 3.10", "Cl123": "Zr94 2.91, Hf120 3.10", "O124": "H126 0.96, Hf120 2.08, Zr99 2.18", "H125": "O115 0.97"}, "bader_charges_e": {"O115": -1.25, "H119": 0.62, "Hf120": 2.62, "Cl123": -0.71, "O124": -1.28, "H125": 0.63}, "gap_eV": {"r²SCAN+rVV10": 3.74, "HSE06-D3(BJ)": 4.69}, "dipole_e_Å": -0.63, "other_bonds_since_the_reactants": "Zr94–Cl123, Zr99–O124 and O107–H110 formed, and Zr99–Cl121 and O102–H110 parted"}, {"state": "intermediate 2", "is": "a minimum", "energy_eV": -1.11, "lengths_Å": {"Hf120–O124": 2.06, "H125–O115": 0.97, "H119–Cl123": 2.12, "O124–H125": 2.99, "O115–H119": 1.0, "Hf120–Cl123": 4.51}, "stiff_vibrations_per_cm": [1635, 3020, 3079, 3744, 3783, 3828], "bonded_neighbours_Å": {"O115": "H125 0.97, H119 1.00, Zr99 2.44, Zr96 2.50", "H119": "O115 1.00", "Hf120": "O105 2.05, O124 2.06, O103 2.13, O113 2.16, Cl122 2.37, Cl121 2.44", "Cl123": "Zr100 2.58", "O124": "H126 0.96, Hf120 2.06, Zr99 2.19", "H125": "O115 0.97"}, "bader_charges_e": {"O115": -1.25, "H119": 0.64, "Hf120": 2.64, "Cl123": -0.71, "O124": -1.29, "H125": 0.62}, "gap_eV": {"r²SCAN+rVV10": 3.8, "HSE06-D3(BJ)": 4.79}, "dipole_e_Å": -0.57, "other_bonds_since_the_reactants": "Zr99–O124, Zr100–Cl123 and O107–H110 formed, and Zr99–Cl121 and O102–H110 parted"}, {"state": "saddle 3", "is": "a saddle", "energy_eV": -0.47, "lengths_Å": {"Hf120–O124": 2.05, "H125–O115": 0.96, "H119–Cl123": 1.3, "O124–H125": 2.91, "O115–H119": 2.57, "Hf120–Cl123": 4.85}, "angles_deg": {"H125–O124–Hf120": 112, "Cl123–Hf120–O124": 90, "O124–H125–O115": 82, "H119–O115–H125": 84, "O115–H119–Cl123": 143, "Hf120–Cl123–H119": 34}, "imaginary_wavenumber_per_cm": 179, "stiff_vibrations_per_cm": [2788, 3135, 3758, 3831, 3846], "bonded_neighbours_Å": {"O115": "H125 0.96, Zr99 2.17, Zr96 2.22", "H119": "Cl123 1.30", "Hf120": "O105 2.04, O124 2.05, O103 2.10, O113 2.17, Cl122 2.40, Cl121 2.44", "Cl123": "H119 1.30, Zr100 2.90", "O124": "H126 0.96, Hf120 2.05, Zr99 2.20", "H125": "O115 0.96"}, "bader_charges_e": {"O115": -1.27, "H119": 0.36, "Hf120": 2.65, "Cl123": -0.33, "O124": -1.29, "H125": 0.58}, "gap_eV": {"r²SCAN+rVV10": 4.23, "HSE06-D3(BJ)": 5.23}, "dipole_e_Å": -0.41, "other_bonds_since_the_reactants": "Zr99–O124, Zr100–Cl123 and O107–H110 formed, and Zr99–Cl121 and O102–H110 parted"}, {"state": "the path's end", "is": "a minimum", "energy_eV": -0.64, "lengths_Å": {"Hf120–O124": 2.04, "H125–O115": 0.96, "H119–Cl123": 1.36, "O124–H125": 3.01, "O115–H119": 3.57, "Hf120–Cl123": 5.04}, "stiff_vibrations_per_cm": [1981, 3223, 3723, 3854, 3864], "bonded_neighbours_Å": {"O115": "H125 0.96, Zr99 2.13, Zr96 2.18", "H119": "Cl123 1.36", "Hf120": "O105 2.03, O124 2.04, O103 2.09, O113 2.13, Cl121 2.41, Cl122 2.48", "Cl123": "H119 1.36, Zr100 2.94", "O124": "H126 0.96, Hf120 2.04, Zr99 2.22", "H125": "O115 0.96"}, "bader_charges_e": {"O115": -1.28, "H119": 0.4, "Hf120": 2.66, "Cl123": -0.46, "O124": -1.29, "H125": 0.6}, "gap_eV": {"r²SCAN+rVV10": 4.29, "HSE06-D3(BJ)": 5.4}, "dipole_e_Å": -0.38, "other_bonds_since_the_reactants": "Zr99–O124, Zr100–Cl123 and O107–H110 formed, and Zr99–Cl121 and O102–H110 parted"}, {"state": "the surface after the step", "is": "a minimum", "lengths_Å": {"Hf120–O124": 2.03, "H125–O115": 0.97, "O124–H125": 3.03}, "stiff_vibrations_per_cm": [3269, 3718, 3750, 3875], "bonded_neighbours_Å": {"O115": "H125 0.97, Zr99 2.13, Zr96 2.19", "Hf120": "O124 2.03, O105 2.07, O103 2.11, O113 2.14, Cl121 2.39, Cl122 2.45", "O124": "H126 0.96, Hf120 2.03, Zr99 2.22", "H125": "O115 0.97"}, "bader_charges_e": {"O115": -1.29, "Hf120": 2.66, "O124": -1.29, "H125": 0.61}, "gap_eV": {"r²SCAN+rVV10": 4.22, "HSE06-D3(BJ)": 5.23}, "band_edges_from_the_vacuum_eV": {"r²SCAN+rVV10": {"highest_filled": -7.65, "lowest_empty": -3.43}, "HSE06-D3(BJ)": {"highest_filled": -8.3, "lowest_empty": -3.07}}, "dipole_e_Å": -0.43, "other_bonds_since_the_reactants": "Zr99–O124 and O107–H110 formed, and Zr99–Cl121 and O102–H110 parted"}, {"state": "the leaving gas", "is": "a molecule of HCl", "lengths_Å": {"H119–Cl123": 1.28}, "stiff_vibrations_per_cm": [2971], "bonded_neighbours_Å": {"H119": "Cl123 1.28", "Cl123": "H119 1.28"}, "bader_charges_e": {"H119": 0.29, "Cl123": -0.29}, "homo_lumo_gap_eV": {"r²SCAN+rVV10": 7.77, "HSE06-D3(BJ)": 8.29}}]}, "structures": {"about": "Positions in Å of the reacting groups and the atoms that hold them, with the vacuum along +z. The slab is periodic in its plane, so two bonded atoms may be printed a cell apart. The minima and saddles are r²SCAN+rVV10's.", "the path's start": "Zr94 11.91 2.78 15.69; Zr96 6.79 2.85 15.64; Zr99 9.03 5.39 15.79; Zr100 8.92 0.25 15.83; O103 10.83 4.57 16.29; O105 12.81 6.38 16.85; O113 13.22 3.96 17.24; O115 8.22 3.86 17.10; H119 8.84 3.15 17.34; Hf120 11.67 5.20 18.10; Cl121 10.82 7.64 18.39; Cl122 12.91 5.20 20.12; Cl123 10.86 2.70 18.47; O124 9.56 5.23 18.89; H125 8.88 4.62 18.53; H126 9.15 6.10 19.04", "saddle 1": "Zr94 11.91 2.77 15.68; Zr96 6.78 2.84 15.62; Zr99 9.06 5.43 15.83; Zr100 8.92 0.24 15.83; O103 10.87 4.56 16.19; O105 12.79 6.40 16.83; O113 13.20 3.99 17.23; O115 8.18 3.80 17.19; H119 8.76 3.04 17.41; Hf120 11.63 5.26 18.06; Cl121 10.96 7.73 18.55; Cl122 12.76 5.13 20.13; Cl123 10.81 2.75 18.44; O124 9.46 5.42 18.27; H125 8.68 4.60 18.01; H126 9.09 6.21 18.70", "saddle 2": "Zr94 11.88 2.77 15.71; Zr96 6.77 2.80 15.60; Zr99 9.08 5.50 15.93; Zr100 8.94 0.23 15.86; O103 10.86 4.53 16.24; O105 12.78 6.43 16.81; O113 13.17 3.98 17.24; O115 8.12 3.78 17.27; H119 8.90 3.22 17.65; Hf120 11.66 5.34 18.09; Cl121 11.53 7.62 19.17; Cl122 12.60 4.56 20.13; Cl123 10.50 2.47 18.25; O124 9.64 5.80 18.01; H125 7.70 4.20 18.03; H126 9.39 6.61 18.48", "saddle 3": "Zr94 11.90 2.80 15.62; Zr96 6.78 2.85 15.64; Zr99 9.01 5.44 15.97; Zr100 8.89 0.25 15.90; O103 10.79 4.36 16.44; O105 12.71 6.45 16.77; O113 13.22 4.06 17.31; O115 8.12 3.82 17.11; H119 9.52 2.14 18.46; Hf120 11.65 5.32 18.10; Cl121 12.23 7.10 19.68; Cl122 11.37 3.64 19.78; Cl123 9.78 0.88 18.59; O124 9.77 6.11 17.92; H125 7.74 4.04 17.97; H126 9.41 6.89 18.36", "the path's end": "Zr94 11.90 2.79 15.59; Zr96 6.79 2.84 15.62; Zr99 9.02 5.43 15.96; Zr100 8.90 0.26 15.91; O103 10.82 4.37 16.40; O105 12.72 6.46 16.81; O113 13.26 4.05 17.32; O115 8.14 3.80 17.03; H119 10.43 1.82 18.93; Hf120 11.68 5.28 18.08; Cl121 12.36 6.71 19.89; Cl122 11.21 3.39 19.62; Cl123 9.82 0.63 18.68; O124 9.82 6.10 17.92; H125 8.23 3.55 17.95; H126 9.38 6.80 18.42"}, "notes_on_the_results": {"doubts": ["The path's start lies 0.89 eV above the adsorbed complex. No path up to it was converged, so a higher saddle may lie there. Or a much easier way may start from that complex.", "By the path's start, O102–H110 parted too. The equation doesn't show that, and the energies include it.", "Another proposed path, which might be lower, came to nothing in DFT. It reacted in another way first.", "In the adsorbed complex, from which the barrier counts, the gas is bonded to Zr97 and not to the reacting site. By the saddle that hold has given way to Zr99–O124, and the value includes that change."]}, "run_times": ["search for the lowest product with the learned potential PET-MAD and D3(BJ), 2 runs (125 to 126 atoms): 381 to 415 s each on 16 vCPUs (AMD EPYC, Intel Xeon).", "first guesses at the step's saddles with the learned potential PET-MAD and D3(BJ), 2 runs (125 to 126 atoms): 480 to 611 s each on 16 vCPUs (AMD EPYC).", "relaxations with a learned potential, and not DFT, 3 runs (123 to 126 atoms): 41 to 44 s each on one shared H100.", "checks of the proposed structures with the learned potential PET-MAD and D3(BJ), 3 runs (125 to 126 atoms): 24 to 1,015 s each on 8 vCPUs (AMD EPYC).", "r²SCAN+rVV10 relaxation in our DFT code, with the learned potential PET-MAD choosing the steps, 11 runs (120 to 126 atoms): 32 to 310 s each on 16 vCPUs (AMD EPYC, Intel Xeon).", "r²SCAN+rVV10 single point in our DFT code, with a search for lower electronic states, 18 runs (120 to 126 atoms): 71 to 191 s each on 16 vCPUs (AMD EPYC, Intel Xeon, Intel Xeon 6975P-C).", "r²SCAN+rVV10 relaxation of a molecule in our DFT code, with the learned potential PET-MAD choosing the steps, 3 runs (2 to 5 atoms): 12 to 57 s each on 8 vCPUs (AMD EPYC, Intel Xeon).", "r²SCAN+rVV10 single point of a molecule in our DFT code, with a search for lower electronic states, 3 runs (2 to 5 atoms): 15 to 43 s each on 8 vCPUs (AMD EPYC, Intel Xeon).", "relaxations with the learned potential PET-MAD and D3(BJ), 2 runs (123 to 124 atoms): 128 to 154 s each on 16 vCPUs (AMD EPYC, Intel Xeon).", "search for the step's paths with the learned potential PET-MAD and D3(BJ) (126 atoms): 6,495 s on 16 vCPUs (Intel Xeon).", "searches for saddles and their ends with a learned potential, and not DFT, 3 runs (126 atoms): 58 to 707 s each on one shared H100.", "turning groups about their bonds, with no energies: 3 s on 4 vCPUs (Intel Xeon).", "r²SCAN+rVV10 search for saddles and their ends in our DFT code, with the learned potential PET-MAD choosing the steps (126 atoms): 5,979 s on 16 vCPUs (Intel Xeon).", "rev-vdW-DF2 single point of a molecule in our DFT code, with a search for lower electronic states, 2 runs (2 to 3 atoms): 11 to 34 s each on 8 vCPUs (AMD EPYC, Intel Xeon).", "RPBE single point of a molecule in our DFT code, with a search for lower electronic states, 2 runs (2 to 3 atoms): 6 to 18 s each on 8 vCPUs (AMD EPYC, Intel Xeon).", "HSE06-D3(BJ) single point of a molecule in our DFT code, with a search for lower electronic states, 2 runs (2 to 3 atoms): 12 to 50 s each on 8 vCPUs (AMD EPYC, Intel Xeon).", "ωB97M-V single point of a molecule in our DFT code, with a search for lower electronic states, 2 runs (2 to 3 atoms): 34 to 88 s each on 8 vCPUs (AMD EPYC, Intel Xeon).", "rev-vdW-DF2 single point in our DFT code, with a search for lower electronic states, 2 runs (123 to 126 atoms): 71 to 94 s each on 16 vCPUs (Intel Xeon).", "RPBE single point in our DFT code, with a search for lower electronic states, 2 runs (123 to 126 atoms): 38 to 58 s each on 16 vCPUs (AMD EPYC, Intel Xeon).", "HSE06-D3(BJ) single point in our DFT code, with a search for lower electronic states, 2 runs (123 to 126 atoms): 17 to 19 s each on one H100.", "ωB97M-V single point in our DFT code, with a search for lower electronic states, 2 runs (123 to 126 atoms): 46 to 63 s each on one H100.", "rev-vdW-DF2 single points on 6 structures in our DFT code, with a search for lower electronic states (126 atoms): 357 s on 16 vCPUs (Intel Xeon).", "RPBE single points on 6 structures in our DFT code, with a search for lower electronic states (126 atoms): 332 s on 16 vCPUs (Intel Xeon).", "HSE06-D3(BJ) single points on 6 structures in our DFT code, with a search for lower electronic states (126 atoms): 107 s on one H100.", "ωB97M-V single points on 6 structures in our DFT code, with a search for lower electronic states (126 atoms): 283 s on one H100.", "r²SCAN+rVV10 force constants by finite differences in our DFT code, 8 runs (123 to 126 atoms): 746 to 2,409 s each on 16 vCPUs (AMD EPYC, Intel Xeon).", "r²SCAN+rVV10 force constants by finite differences in our DFT code, 2 runs (2 to 3 atoms): 35 to 82 s each on 8 vCPUs (AMD EPYC, Intel Xeon)."]}